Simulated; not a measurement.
{"step": "C2H5* → C2H4* + H*", "face": "RuAl(100)", "about": "Part of a network of reactions for the thermal atomic layer deposition of RuAl on itself. The slab was cut from the crystal at rev-vdW-DF2's lattice (a = 2.993 Å), and is 8.8 Å thick, with its lowest 57% of atoms held and Al outermost. In rev-vdW-DF2 it had the lowest surface energy of 8 endings of 5 low-index faces that aren't polar, each in its smallest cell, at chemical potentials midway between those of the film's equilibria with its two neighbouring solids. In rev-vdW-DF2's tests of this slab with Cl, CO and an adatom, a finer k-mesh than the energies' moved an energy of adsorption by up to 0.02 eV (0.9%), a wider cell (where the site was the same) by 0.02 eV (0.9%), and more held layers by 0.02 eV (1.2%), where the percentages are of those energies' mean size.", "method": "Plane-wave PAW DFT in our DFT code. rev-vdW-DF2 made the structures and vibrations, from starts that learned potentials proposed, and r²SCAN+rVV10, optB88-vdW and RPBE are single points on those structures. optB88-vdW is close kin to rev-vdW-DF2, so their agreement shows little, and RPBE has no dispersion, so it binds large fragments too weakly. A star marks what is adsorbed. Each fragment is alone in its cell on a clean face, where a film that grows is crowded and rough. Energies are electronic, with no zero-point energy unless they say so. The slab is Al48Ru36, with its lowest 48 atoms held, in a cell of 1.07 nm² by 25 Å, with a dipole correction. Its k-mesh is 2×2 shifted for structures and 3×3 for energies, which are extrapolated from a Gaussian smearing of 0.2 eV. Each energy had a search for lower electronic states. rev-vdW-DF2's also tested for a magnet, and the other methods have spin only where it found one. Wavenumbers are with the slab held still, so by the reduced mass the stretch of a bond to one of its atoms is too low, by up to about half where that atom is much the lighter. Reactants and products are each at their lowest found, and apart, from runs that aren't among those timed here. Atoms count as bonded within 1.22 times the sum of their covalent radii plus 0.1 Å, and hollows of different stacking aren't told apart.", "search": "The learned potential PET-MAD began 18 scans and 40 guesses with the bonds half made, and refined the lowest, which it also tried at 24 other places. Another learned potential climbed from 32 copies of the lowest tops. DFT tried 3 of the lowest paths, and a lower one may exist. Moves between sites and conformers are taken to be faster than the step. One calculator jumped between all these structures, which is the likely cause of any warning on its trajectory's energy.", "known_errors": ["Against 15 barriers of small molecules on Ru, Rh, Ir and NiAl, derived from measurements (three are those of functionals that match molecular beams, one of them RPBE), the mean absolute error was 0.41 eV (46% of the mean size) in rev-vdW-DF2, 0.50 (55%) in r²SCAN+rVV10, 0.35 (39%) in optB88-vdW and 0.16 (18%) in RPBE. On average rev-vdW-DF2 put the 7 from the gas 0.56 eV (77%) too low, the 5 splittings on the surface 0.29 eV (31%) too low and the 3 recombinations 0.28 eV (22%) too high. In rev-vdW-DF2, 29 differences between them of over 0.2 eV (0.87 on average) were 58% off, and 86% had the right sign. So rev-vdW-DF2 missed our pass mark (0.2 eV and 25%, with differences under 50% off and 85% right in sign). RPBE met it. Trends between faces are barely tested. No measured case had a halogen, a precursor or a large ligand, or was on Mo or a silicide.", "A random 162 steps were searched again on PET-MAD alone, about three times as hard and from another seed. In rev-vdW-DF2 its top was over 0.1 eV lower (about 14% of a typical barrier) in 24, and that much higher in 11. Only 10 of the lower ones were converged saddles that lead to the products, and those were at most 0.5 eV lower.", "As a test of the program alone, VASP made r²SCAN+rVV10 single points on the same structures for 1099 steps of smaller fragments without spin. Its barriers differed from our DFT code's by a mean 0.004 eV (0.6% of their mean size), and by at most 0.03."], "outcome": "The top is a saddle that was converged on DFT's forces, with a negative curvature along its mode. DFT relaxations from its two sides gave the structures before and after it. Those could stop at 0.05 eV/Å, so either may be a shelf and no true minimum.", "top_above_the_reactants_eV": {"rev-vdW-DF2": 1.22, "r²SCAN+rVV10": 1.33, "optB88-vdW": 1.21, "RPBE": 1.26, "range": "0.12 eV, 10% of their mean size (0.12 eV without RPBE)"}, "reaction_energy_eV": {"rev-vdW-DF2": 0.47, "r²SCAN+rVV10": 0.74, "optB88-vdW": 0.39, "RPBE": 0.5, "range": "0.35 eV, 67% of their mean size (0.35 eV without RPBE)", "signs": "agree"}, "rates": {"about": "By transition-state theory, at kT/h over the highest in free energy of the top and the two sides, with no tunnelling, diffusion or count of equivalent paths. Where two fragments meet, a constant is per site, and is to be multiplied by both coverages. The adsorbate's atoms vibrate harmonically on a rigid slab, with imaginary modes and those under 50 cm⁻¹ raised to that, which understates the entropy of what is loosely bound.", "°C": [200, 300, 400], "forward": {"rev-vdW-DF2_zero_point_change_to_the_top_eV": -0.14, "rev-vdW-DF2_prefactor_over_the_top_at_300_°C_per_s": "5.9e+12", "log10_rate_constant_per_s": {"rev-vdW-DF2": [1.1, 3.2, 4.7], "r²SCAN+rVV10": [0.0, 2.3, 3.9], "optB88-vdW": [1.3, 3.4, 4.8], "RPBE": [0.7, 2.9, 4.4], "range": [1.3, 1.1, 0.9], "range_without_RPBE": [1.3, 1.1, 0.9]}}, "backward": {"rev-vdW-DF2_zero_point_change_to_the_top_eV": 0.01, "rev-vdW-DF2_prefactor_over_the_top_at_300_°C_per_s": "3.7e+13", "log10_rate_constant_per_s": {"rev-vdW-DF2": [5.4, 6.9, 8.0], "r²SCAN+rVV10": [7.1, 8.3, 9.1], "optB88-vdW": [4.7, 6.3, 7.4], "RPBE": [5.2, 6.7, 7.8], "range": [2.4, 2.0, 1.7], "range_without_RPBE": [2.4, 2.0, 1.7]}}}, "in_rev-vdW-DF2": {"apart": {"C2H5*": "C to 1 Al", "C2H4*": "C to 1 Al (×2)", "H*": "H to 1 Al"}, "along_the_path": {"before": {"eV_against_the_top_on_the_structures_mesh": -1.22, "parting_C4–H6_Å": 1.11, "bonded": "C to 1 Al"}, "top": {"eV_against_the_top_on_the_structures_mesh": 0.0, "parting_C4–H6_Å": 2.02, "bonded": "C to 1 Al; H to 1 Al"}, "after": {"eV_against_the_top_on_the_structures_mesh": -0.19, "parting_C4–H6_Å": 2.9, "bonded": "H to 1 Al"}}, "at_the_top": {"bonds_to_the_slab_Å": {"C1–Al(s)": [2.4], "H6–Al(s)": [1.66]}, "own_bonds_Å": {"C1–H2": 1.09, "C1–H3": 1.09, "C1–C4": 1.37, "C4–H5": 1.09, "C4–H7": 1.09}, "bader_charge_e": -0.85, "bader_charges_e": {"C1": -0.32, "H2": 0.02, "H3": 0.02, "C4": -0.01, "H5": 0.04, "H6": -0.65, "H7": 0.04}, "work_function_eV": {"clean": 3.36, "with_it": 3.37}, "largest_move_of_a_slab_atom_Å": 0.22, "wavenumbers_cm-1": "231i 67 86 120 305 353 359 611 796 819 916 933 1199 1254 1410 1503 1603 3015 3071 3095 3156", "structure_Å": "C1 0.00 0.00 2.53; H2 -1.09 0.05 2.50; H3 0.44 -1.00 2.48; C4 0.71 1.02 3.10; H5 0.22 1.94 3.44; H6 1.57 2.35 1.86; H7 1.75 0.90 3.40; Al(s) 0.04 0.05 0.13; Al(s) 1.69 2.52 0.22"}}, "run_times": ["a search for a fragment's poses with the learned potential PET-MAD (91 atoms): 183 s on 16 vCPUs (AMD EPYC).", "a search for a step's saddles with the learned potential PET-MAD (91 atoms): 1,073 s on 16 vCPUs (AMD EPYC).", "rev-vdW-DF2 search for a saddle and its ends in our DFT code, with the learned potential PET-MAD choosing the steps, 2 runs (91 atoms): 480 to 800 s each on 16 vCPUs (AMD EPYC).", "rev-vdW-DF2 relaxation of a slab in our DFT code (84 atoms): 28 s on 16 vCPUs (AMD EPYC).", "rev-vdW-DF2 single point on a slab in our DFT code, with a search for lower electronic states, 3 runs (84 to 91 atoms): 19 to 310 s each on 16 vCPUs (AMD EPYC).", "r²SCAN+rVV10 single point on a slab in our DFT code, with a search for lower electronic states, 2 runs (84 to 91 atoms): 89 to 152 s each on 16 vCPUs (AMD EPYC).", "optB88-vdW single point on a slab in our DFT code, with a search for lower electronic states, 2 runs (84 to 91 atoms): 42 to 66 s each on 16 vCPUs (AMD EPYC).", "RPBE single point on a slab in our DFT code, with a search for lower electronic states, 2 runs (84 to 91 atoms): 21 to 34 s each on 16 vCPUs (AMD EPYC).", "searches for saddles and their ends with a learned potential, and not DFT (91 atoms): 6 s on one shared H100.", "rev-vdW-DF2 force constants of an adsorbate by finite differences in our DFT code, 2 runs (91 atoms): 303 to 412 s each on 16 vCPUs (AMD EPYC)."]}